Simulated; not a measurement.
{"formula": "SrLa2WO7", "space_group": "P2_1/c", "property": "pair of antisites", "of": {"defect": "La and Sr on each other's sites", "charge": 0}, "method": {"name": "r²SCAN supercell, relaxed in a fixed cell", "program": "dft", "known_error": "It wasn't checked against measurement; in our tests larger cells changed it by up to 0.52 eV, and may change it by more where the two atoms aren't neighbours or leave their sites."}, "notes": ["Two nearby atoms of unlike elements, from among La, Sr and W, were exchanged in a supercell of 88 atoms that repeats every 10.6 Å, and all atoms were relaxed in the fixed cell.", "Only the neutral defect was calculated, though in a crystal with a gap a charged one may cost less.", "An element's sites are numbered in the order in which the structure lists them.", "The values leave out spin–orbit coupling.", "The remaining notes are on the crystal's structure and ground state.", "In a wide-gap oxide of Ti, V, Nb, Ta, Mo or W, the gap in r²SCAN is typically 0 to 15% below the measured edge of absorption, by our tests."], "structure": {"cell": {"a": 8.849, "b": 5.786, "c": 12.675, "beta": 105.13}, "sites": [["Sr", "4e", 0.011, 0.0142, 0.365], ["La", "4e", 0.2991, 0.515, 0.4173], ["La", "4e", 0.4297, 0.014, 0.6306], ["W", "4e", 0.212, 0.0382, 0.1646], ["O", "4e", 0.0009, 0.5538, 0.3353], ["O", "4e", 0.1809, 0.2441, 0.0359], ["O", "4e", 0.1941, 0.7266, 0.5748], ["O", "4e", 0.2412, 0.1584, 0.7412], ["O", "4e", 0.259, 0.6139, 0.8022], ["O", "4e", 0.4359, 0.0533, 0.178], ["O", "4e", 0.4951, 0.2411, 0.4896]], "relaxed_in": "r²SCAN", "starting_structure": "a calculated one from the Materials Project"}, "values": {"energy_to_exchange_two_nearby_atoms_eV": 0.69}, "ground_state": {"method": "r²SCAN", "program": "dft", "energy_above_hull_meV_per_atom": 0, "magnetic_order": "none"}, "notes_on_the_results": {"notes": ["The cheapest pair is La1–Sr (3.79 Å), whose exchange takes 0.69 eV.", "The mean distance to the atoms that were nearest to each site goes from 2.46 to 2.53 Å with Sr on La1's site (6 O, which end at 2.43 to 2.61 Å) and from 2.61 to 2.52 Å with La on Sr's site (6 O, which end at 2.39 to 2.66 Å).", "The crystal's gap in r²SCAN is 3.48 eV, and the swap leaves no level deep in it, and no free electrons or holes.", "A learned potential (PET-OMat) gave DFT its first guesses, and found no other low minimum by pushing the atoms around this pair, leaving aside any in which it goes back. Also relaxed: La1–Sr (3.90 Å), at the same energy; La2–Sr (3.92 Å), 0.09 eV higher; La2–Sr (4.31 Å), 0.10 eV higher. Further pairs were relaxed only with that potential, which puts La2–W (3.32 Å), La2–W (3.55 Å), La1–W (3.43 Å) and 4 more higher, though it can misrank them."]}, "run_times": {"this_property": ["The learned potential PET-OMat, relaxations of a supercell with an antisite pair (88 atoms, 11 defect positions): 93 s on 16 vCPUs (Intel Xeon).", "r²SCAN relaxation in a fixed cell, 5 runs (88 atoms, 9 k-points): from 55 s (5 steps) to 94 s (7 steps) on 16 vCPUs (Intel Xeon), summing to 5.8 min.", "r²SCAN single point, 14 runs: from 13 s (44 atoms, 18 k-points) to 2.2 min (88 atoms, 9 k-points, spin-polarised) on 16 vCPUs (Intel Xeon), summing to 20 min.", "Together these used 7.2 vCPU-hours.", "Its runs, timed or not, include those on the perfect crystal."]}}